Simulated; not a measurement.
{"formula": "Sn2TeSe3", "space_group": "Pmn2_1", "property": "optical response and colour of a metal", "method": {"name": "r²SCAN+rVV10", "program": "dft", "known_error": "In our tests on 21 metals, its reflectance near 633 nm missed the measured one by 4 percentage points in the median, but by 19 to 28 in copper, TiN and AuAl₂, and in an earlier test by 38 in VN."}, "notes": ["The spectrum is that of independent particles, without local fields or spin–orbit coupling. The free electrons' damping isn't calculated, but taken as 0.1 eV. The transitions between bands are smeared by 0.1 eV, and their lifetimes, which would smooth peaks and dips, are left out.", "A reflectance is a flat surface's at normal incidence, and the colour is that of its mirror reflection in daylight. They and ε are means over polarisations. The film is free-standing and has that mean ε, and the sunlight is AM1.5G. The sphere is far smaller than the wavelength, and a value for a range is a mean over photon energy. The dip is the lowest clear local minimum from 390 to 750 nm, and its place is only rough.", "Local fields would change ε most for light polarised perpendicular to its layers."], "caution": "Some of these results are doubtful; see the notes after them.", "values": {"unscreened_plasma_energy_of_free_electrons_eV": null, "polarisation_of_plasmon_and_onset": "none, as they are those of the mean ε", "lowest_plasmon_eV": null, "interband_onset_eV": 0.51, "reflectance_percent": {"450 nm": 32, "550 nm": 37, "633 nm": 39, "650 nm": 39}, "permittivity_at_633_nm": {"ε1": 12, "ε2": 10}, "dip_in_reflectance": {"wavelength_nm": 480, "reflectance_percent": 31}, "interband_ε2": {"0.5 eV": 1.0, "0.75 eV": 1.0, "1 eV": 1.6, "1.25 eV": 3.7, "1.5 eV": 5.8, "2 eV": 9.9, "3 eV": 6.9, "5 eV": 14}, "colour_CIELAB": {"L*": 67, "a*": 1, "b*": 6, "C*": 6}, "sunlight_absorbed_by_an_opaque_piece_percent": 64, "daylight_through_a_10_nm_film_percent": 40, "width_of_hyperbolic_range_eV": 0.0, "absorption_of_a_small_sphere_in_water_um2_per_um3": {"400 to 700 nm": 8.8, "700 to 1350 nm": 1.7}, "mean_interband_ε2_from_800_to_2500_nm": 2.6}, "structure": {"cell": {"a": 3.911, "b": 6.745, "c": 12.654}, "sites": [["Sn", "2a", 0, 0.0813, -0.001], ["Sn", "2a", 0, 0.4138, 0.5], ["Te", "2a", 0, 0.749, 0.3566], ["Se", "2a", 0, 0.0811, 0.623], ["Se", "2a", 0, 0.4149, 0.1229], ["Se", "2a", 0, 0.751, 0.8773]], "relaxed_in": "r²SCAN+rVV10", "starting_structure": "a calculated one from the Open Quantum Materials Database"}, "ground_state": {"method": "r²SCAN+rVV10", "program": "dft", "energy_above_hull_meV_per_atom": 30, "magnetic_order": "none"}, "notes_on_the_results": {"notes": ["In this method it is a semimetal, whose few free carriers depend on how the Fermi level is smeared. Their plasma energy comes out about 0.2 eV (0.3 along a, 0.2 along b and 0.2 along c), which is too rough to count as a value, and the plasmon gets none either.", "Up to 8 eV, the mean ε₂ of the transitions between bands has local peaks of 10 at 2.0 eV, 15 at 3.6 eV and 14 at 5.0 eV. It first reaches 1 at 0.51 eV.", "At 633 nm, depending on the polarisation, it reflects 38% along a, 37% along b and 42% along c, a contrast of 5 points.", "Between 0.5 and 5 eV, a small sphere of it in water absorbs with its most prominent peak at 2.44 eV, where its cross-section for each volume is 11 μm² per μm³ and ε is 3.4 + 8.9i for the polarisation that absorbs most. By 5 eV that cross-section has risen further, to 32. The sphere's plasmon needs ε₁ near −3.5 and a small ε₂.", "From 4.84 eV to 5.62 eV, ε₁ is negative for one polarisation and positive for another. But to count as hyperbolic it has to be larger in size than ε₂ in both, and no such range is 0.05 eV wide. Within that stretch it comes nearest at 5.23 eV, where ε is −2.8 + 13i along a, −2.8 + 13i along b and 3.5 + 16i along c.", "The remaining notes are on the crystal's structure and ground state.", "The ground state's bands, in r²SCAN+rVV10, touch or overlap only slightly, and that functional can close a real gap."]}, "run_times": {"this_property": ["r²SCAN+rVV10 single point with independent-particle optics (12 atoms, 180 k-points, 90-point k-mesh for the optics, 184 bands, k·p interpolation between the k-points): 63 s on 16 vCPUs (Intel Xeon)."]}}